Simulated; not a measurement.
{"formula": "C6H10CuN8O6", "space_group": "P-1", "property": "relaxed structure and formation energy", "method": {"name": "r²SCAN+rVV10", "program": "dft", "known_error": "On molecular and organic crystals with hydrogen in our tests, none with a Hubbard U, it put 14 formation energies 0.1 eV per atom below their measured enthalpies, and made volumes 5% too small, on average. Its competing phases and elements may have used any of our builds. Put on one zero, their energies agreed within 0.13 meV per atom in nine of ten, but about one magnetic run in fifty ended in another state."}, "notes": ["The hull is built from a list of measured and predicted phases of these elements, in the same method. Most of those were relaxed by a learned potential and then loosely by DFT, which in a few left the potential's cell as it was.", "In our tests the cohesive energies of 22 transition metals missed by 0.4 eV per atom on average, and a compound carries its elements' errors in proportion.", "The formation energy leaves out zero-point energy, which matters with so much hydrogen, and in our tests those of compounds rich in N–H bonds lay 0.06 to 0.19 eV per atom below their measured enthalpies.", "The cohesive energy is relative to free atoms, and not to free molecules.", "The groups are judged by their atoms' distances, and leave out bonds to metals.", "A label such as C1 counts that element's sites, in the structure's order.", "The formation energy is relative to fcc Cu, graphite, O₂ molecules, N₂ molecules and H₂ molecules.", "Without a U, the gap in r²SCAN+rVV10 of a compound with moments on an open d shell can be several times too narrow.", "r²SCAN+rVV10 can choose the wrong magnetic order, or give one to a crystal that really has none."], "caution": "Some of these results are doubtful; see the notes after them.", "values": {"formation_energy_eV_per_atom": -0.623, "energy_above_hull_meV_per_atom": 8, "cohesive_energy_eV_per_atom": 4.79, "band_gap_eV": 1.82, "gap_is_direct": false, "least_direct_gap_eV": 3.08, "density_g_per_cm3": 2.12, "volume_Å3_per_atom": 8.96, "magnetic_order": "ferromagnetic", "kind_of_order_is_decided_in_this_method": false, "net_moment_μB_per_formula_unit": 1.0, "covalent_groups_of_non_metals_per_formula_unit": {"C3H2N3O3": 2, "NH3": 2}, "dimensions_of_bonding": 0, "is_polar": false, "nearest_neighbours_Å": {"N–H": 1.02, "C–O": 1.23, "C–N": 1.35, "Cu–N": 1.98}, "neighbours": {"Cu": "4 N (2 at 1.98 and 2 at 2.01 Å) [CuN₄ square]", "C1, C2 and C3": "1 O at 1.23 to 1.24 Å and 2 N at 1.35 to 1.39 Å", "O1, O2 and O3": "1 C at 1.23 to 1.24 Å", "N1": "2 C at 1.35 and 1.36 Å (122° apart) and 1 Cu at 2.01 Å", "N2": "3 H at 1.02 Å and 1 Cu at 1.98 Å", "N3 and N4": "1 H at 1.03 to 1.04 Å and 2 C at 1.36 to 1.39 Å (C–N–C 124°)", "H1 and H2": "1 N at 1.02 Å, facing 1 O at 2.07 to 2.12 Å (N–H···O 141 to 169°)", "H3 and H5": "1 N at 1.02 to 1.03 Å, facing 1 O at 1.75 to 1.91 Å (N–H···O 170 to 173°)", "H4": "1 N at 1.04 Å, facing 1 O at 1.74 Å (N–H···O 173°)"}, "lowest_mixture_of_other_formulas": [{"formula": "NH4HCO3", "space_group": "Pccn", "share_of_atoms": 0.645, "formation_energy_eV_per_atom": -0.965, "structure_is_from": "the Materials Project"}, {"formula": "N2", "space_group": "P4_2/mnm", "share_of_atoms": 0.194, "formation_energy_eV_per_atom": -0.047, "structure_is_from": "the Materials Project"}, {"formula": "C", "share_of_atoms": 0.129}, {"formula": "Cu", "share_of_atoms": 0.032}], "energy_above_that_mixture_meV_per_atom": 8}, "structure": {"cell": {"a": 4.875, "b": 6.698, "c": 9.088, "alpha": 91.75, "beta": 96.91, "gamma": 109.06}, "sites": [["Cu", "1a", 0, 0, 0], ["C", "2i", 0.1068, 0.3029, 0.5325], ["C", "2i", 0.2033, 0.9287, 0.3096], ["C", "2i", 0.2848, 0.2734, 0.788], ["O", "2i", 0.1433, 0.3738, 0.41], ["O", "2i", 0.4465, 0.0588, 0.2989], ["O", "2i", 0.4905, 0.3298, 0.89], ["N", "2i", 0.0204, 0.1305, 0.8037], ["N", "2i", 0.0412, 0.7401, 0.9092], ["N", "2i", 0.1533, 0.8389, 0.4436], ["N", "2i", 0.3203, 0.3574, 0.6515], ["H", "2i", 0.0726, 0.7476, 0.8006], ["H", "2i", 0.1444, 0.3856, 0.0856], ["H", "2i", 0.2153, 0.713, 0.9686], ["H", "2i", 0.3158, 0.8805, 0.5351], ["H", "2i", 0.5212, 0.4635, 0.6367]], "relaxed_in": "r²SCAN+rVV10", "before_relaxation": {"source": "a measured one from the Crystallography Open Database", "space_group": "P-1", "cell": {"a": 5.031, "b": 6.989, "c": 9.12, "alpha": 90.04, "beta": 98.01, "gamma": 110.84}, "sites": [["Cu", "1a", 0, 0, 0], ["C", "2i", 0.1102, 0.3043, 0.5316], ["C", "2i", 0.1953, 0.9271, 0.3113], ["C", "2i", 0.2858, 0.2696, 0.7872], ["O", "2i", 0.1445, 0.377, 0.4102], ["O", "2i", 0.434, 0.054, 0.301], ["O", "2i", 0.4877, 0.3227, 0.8891], ["N", "2i", 0.026, 0.1279, 0.8028], ["N", "2i", 0.0453, 0.7526, 0.9147], ["N", "2i", 0.1457, 0.837, 0.4447], ["N", "2i", 0.3203, 0.3533, 0.6506], ["H", "2i", 0.0902, 0.7668, 0.8392], ["H", "2i", 0.1134, 0.3609, 0.065], ["H", "2i", 0.1821, 0.7364, 0.9707], ["H", "2i", 0.2754, 0.8691, 0.5192], ["H", "2i", 0.4906, 0.4422, 0.6387]]}}, "measured": ["Measured at 297 K: a = 5.031 Å, b = 6.989 Å, c = 9.120 Å, α = 90.04°, β = 98.01° and γ = 110.84° (Falvello et al., Journal of the American Chemical Society, 1997; COD 4117069). The relaxed volume is 6.3% smaller. In the measured cell, the relaxed fractional coordinates put every atom but H within 0.10 Å of its measured place, and every H within 0.37 Å. A measured place of H is often rough, above all where it was found with X-rays, which hardly see H and put it too near the atom that it is bonded to."], "notes_on_the_results": {"notes": ["DFT reaches this structure both by itself and after a learned potential has taken the relaxation's first steps. No distortion of lower symmetry was looked for, except any that an order of spins or orbitals brings, so the crystal may be unstable against one.", "Another state ties with parallel spins, which are shown by convention.", "The lowest orders that were compared lie within 1 meV per magnetic atom of each other, so in this method the crystal would order only below about 10 K, if at all, unless other pairs of spins couple more strongly.", "Its volume ends 6% smaller than in the measured structure from which it began. The calculation leaves out thermal and zero-point expansion.", "Through its 4 N, Cu shares corners with 4 C. Through its 1 O and 2 N, C1 shares corners with 2 C (C–N–C 124°). Through their 1 O and 2 N, C2 and C3 each share corners with 1 Cu and 2 C (C–N–C 122 to 124°).", "The strongest bonds, judged by their lengths, form separate CuC₆O₆N₈H₁₀ groups, and the shortest contact between those is O–H at 1.74 Å. Between atoms other than H it is O–N at 2.77 Å.", "No other structure of this formula was found to lie lower.", "The magnetic order is undecided, since the lowest states are too close to rank with confidence.", "The gap depends on the order: in r²SCAN+rVV10 and on the same k-points, another state, with opposed spins and no net moment, has a gap that is 0.07 eV wider.", "The band gap runs from the top of the valence bands at the zone-boundary point k = (0.5, −0.5, 0) in the majority spin to the bottom of the conduction bands at the zone-boundary point k = (0, 0, 0.5) in the other. The least direct gap within one spin lies at the zone-boundary point k = (0, 0, 0.5). Here k is in the reciprocal axes of the conventional cell."]}, "run_times": {"relaxation_and_ground_state": ["The learned potential PET-MAD, first guess at the structure, which DFT may not use (31 atoms): 18 s on 4 vCPUs (Intel Xeon).", "r²SCAN+rVV10 single point, 16 runs: from 6 s (31 atoms, 24 k-points, light settings) to 12 s (31 atoms, 36 k-points, spin-polarised) on 16 vCPUs (AMD EPYC), summing to 2.3 min.", "r²SCAN+rVV10 relaxation, 6 runs (spin-polarised): from 11 s (31 atoms, 40 k-points, 2 steps) to 40 s (62 atoms, 80 k-points, 2 steps) on 16 vCPUs, summing to 2.5 min.", "r²SCAN+rVV10 single point with band energies, 2 runs (31 atoms, 160 k-points, spin-polarised): 27 s (bands at 30 k-points) and 37 s (bands at 102 k-points) on 16 vCPUs (AMD EPYC).", "Together these used 95 vCPU-minutes."]}}